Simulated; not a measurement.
{"formula": "La2Ag2O2SeS", "space_group": "P4mm", "property": "Seebeck coefficient against doping and temperature", "of": {"carriers": "holes"}, "method": {"name": "Boltzmann equation at a constant relaxation time, on HSE06's bands with spin–orbit coupling, as our own script fitted them to its levels and r²SCAN's", "program": "The DFT code and BoltzTraP2 26.3.1", "known_error": "In our only tests with gaps over 1 eV in r²SCAN, on three oxides and TiCoSb, whose gaps reach 2.2 eV, it fell short of all 14 measured coefficients, typically by a third. Our checks add no k-points between the lines that a note describes, so a value can occasionally be off by several times what they show, above all where many bands cross near an edge, as in a supercell."}, "notes": ["Each mass is that of one parabolic band with as many holes and the same conductivity or Seebeck coefficient.", "The values without an axis are for grains of all orientations side by side.", "While one sign of carrier conducts, the coefficient depends on how the relaxation time changes with energy, and not on its length. The second set of values has scattering in proportion to the density of states, which in doped crystals missed measurements by more, nearly always falling short, and sometimes had the wrong sign.", "Doping only moves the Fermi level in the static crystal's bands, which is crude at 10²¹ per cm³. Phonon drag and polarons are left out, and whether the crystal can be so doped or so heated isn't calculated.", "The remaining notes are on the crystal's structure and ground state.", "r²SCAN puts Cu's and Ag's filled d levels too high, so such a compound's gap is typically 0.6 to 1.1 eV too narrow, and can close."], "values": {"net_doping_per_cm3": [1e+18, 1e+19, 1e+20, 1e+21], "seebeck_coefficient_microvolt_per_K": {"300 K": [464, 274, 128, 49], "600 K": [602, 406, 227, 93], "900 K": [678, 480, 290, 128]}, "seebeck_coefficient_with_scattering_by_density_of_states_microvolt_per_K": {"300 K": [384, 194, 50, 16], "600 K": [497, 301, 126, 34], "900 K": [572, 375, 188, 57]}, "seebeck_coefficient_by_axis_microvolt_per_K": {"a": {"300 K": [465, 274, 131, 52], "600 K": [606, 410, 232, 96], "900 K": [683, 485, 294, 131]}, "c": {"300 K": [462, 271, 115, 21], "600 K": [573, 377, 193, 59], "900 K": [641, 443, 252, 104]}}, "conductivity_over_relaxation_time_1e18_per_ohm_m_s": {"300 K": [0.037, 0.36, 3.0, 21], "600 K": [0.028, 0.28, 2.6, 20], "900 K": [0.023, 0.23, 2.2, 18]}, "conductivity_over_relaxation_time_by_axis_1e18_per_ohm_m_s": {"a": {"300 K": [0.046, 0.45, 3.8, 29], "600 K": [0.036, 0.36, 3.4, 27], "900 K": [0.031, 0.31, 3.0, 25]}, "c": {"300 K": [0.017, 0.17, 1.4, 5.7], "600 K": [0.012, 0.12, 1.0, 5.2], "900 K": [0.0084, 0.083, 0.77, 4.7]}}, "fermi_level_below_the_valence_band_top_eV": {"300 K": [-0.07, -0.01, 0.08, 0.25], "600 K": [-0.22, -0.1, 0.04, 0.24], "900 K": [-0.4, -0.22, -0.03, 0.21]}, "conductivity_mass_in_electron_masses": {"300 K": [0.77, 0.79, 0.94, 1.3], "600 K": [1.0, 1.0, 1.1, 1.4], "900 K": [1.2, 1.2, 1.3, 1.6]}, "seebeck_mass_in_electron_masses": {"300 K": [0.8, 0.82, 1.1, 1.7], "600 K": [1.2, 1.2, 1.3, 1.6], "900 K": [1.4, 1.4, 1.5, 1.6]}, "highest_power_factor_over_relaxation_time_1e10_W_per_m_K2_s": {"300 K": 6.5, "600 K": 19, "900 K": 30}, "doping_at_that_power_factor_per_cm3": {"300 K": 5e+20, "600 K": 5e+20, "900 K": 7e+20}, "seebeck_coefficient_at_that_power_factor_microvolt_per_K": {"300 K": 76, "600 K": 125, "900 K": 147}, "with_a_coefficient_of_at_least_100_microvolt_per_K": {"highest_power_factor_over_relaxation_time_1e10_W_per_m_K2_s": {"300 K": 5.8}, "doping_at_that_power_factor_per_cm3": {"300 K": 2e+20}, "seebeck_coefficient_at_that_power_factor_microvolt_per_K": {"300 K": 100}}, "gap_of_these_bands_eV": 2.16}, "structure": {"cell": {"a": 4.099, "c": 9.262}, "sites": [["Ag", "2c", 0.5, 0, 0], ["La", "1a", 0, 0, 0.3545], ["La", "1b", 0.5, 0.5, 0.6179], ["O", "2c", 0.5, 0, 0.4868], ["Se", "1a", 0, 0, 0.7983], ["S", "1b", 0.5, 0.5, 0.1865]], "relaxed_in": "r²SCAN", "starting_structure": "a calculated one from the Open Quantum Materials Database"}, "ground_state": {"method": "r²SCAN", "program": "dft", "energy_above_hull_meV_per_atom": 1, "magnetic_order": "none"}, "notes_on_the_results": {"notes": ["The bands are r²SCAN's, corrected by a fit to HSE06's own levels at 42 k-points. Near the edges the fit misses a point that is left out of it by about 2 meV, on average.", "The bands have a gap of 2.16 eV, against a gap of 1.64 eV in r²SCAN with spin–orbit coupling. HSE06 places f bands only roughly, so these results would be unreliable if the narrow f bands of La lay near a band edge, which this calculation doesn't tell.", "Within 0.3 eV of their top, the valence bands have maxima at Γ (one valley) and at Γ (one valley, 0.15 eV lower).", "The sums count the calculated bands' states within 1.2 eV of the band edges, with BoltzTraP2's limit on the Fermi function's argument (fd._FD_XMAX) set to 60. For the second set, our script finds the mean squared velocity at each energy in bins of 0.005 meV, on up to eight randomly shifted k-meshes.", "BoltzTraP2 interpolated the bands from 419 k-points that symmetry leaves distinct, and misses further points near the edges by about 1 meV. The crystal's lattice planes lie up to 9.3 Å apart, so each k-point near a band edge was put on a line of 16 across the zone, at right angles to those planes. As a check, the sums were repeated with lines of half as many, and with a Fourier series that is smoother from one line to the next, each time with other random shifts. That changes the given tables of Seebeck coefficients and conductivities by 1% or less, with a coefficient's size taken as at least 86 μV/K and at most 500.", "The highest power factor is sought among the dopings of 10¹⁷ to 10²¹ per cm³ that give the coefficient the carriers' own sign, and leave the Fermi level within 0.5 eV of the gap. At 300 K its coefficient is under 100 μV/K in size, so the carriers' own conduction of heat would leave a poor thermoelectric."]}, "run_times": {"this_property": ["r²SCAN+SOC single point with band energies, 3 runs (8 atoms, 64 k-points): from 12 s (bands at 40 k-points) to 17 s (bands at 48 k-points) on 16 vCPUs (AMD EPYC), summing to 43 s.", "r²SCAN+SOC single point with band energies, 2 runs (8 atoms, 64 k-points): 19 s (bands at 10 k-points) and 23 s (bands at 4 k-points) on 4 vCPUs (AMD EPYC).", "Gaussian-process model of a hybrid's correction to the bands, 3 runs: 2 s each on 4 vCPUs (AMD EPYC), summing to 6 s.", "HSE06+SOC single point with band energies, 2 runs (8 atoms, 32 k-points, light settings): 89 s (bands at 14 k-points) and 96 s (bands at 18 k-points) on 16 vCPUs (AMD EPYC).", "r²SCAN+SOC single point with band energies, 3 runs (8 atoms, 64 k-points): from 76 s (bands at 108 k-points) to 86 s (bands at 107 k-points) on 16 vCPUs (Intel Xeon), summing to 4.1 min.", "BoltzTraP2, band interpolation and Boltzmann transport, 3 runs (8 atoms, 12 bands): from 18 s (229 irreducible k-points) to 23 s (419 irreducible k-points) on 4 vCPUs (AMD EPYC), summing to 60 s.", "BoltzTraP2, band interpolation and search for valleys (8 atoms, 12 bands, 102 irreducible k-points): 3 s on 4 vCPUs (AMD EPYC).", "Together these used 2.2 vCPU-hours."]}}